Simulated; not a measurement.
{"formula": "La4GeAs2S", "space_group": "P2/m", "property": "optical response and colour of a metal", "method": {"name": "r²SCAN+rVV10", "program": "dft", "known_error": "In our tests on 21 metals, its reflectance near 633 nm missed the measured one by 4 percentage points in the median, but by 19 to 28 in copper, TiN and AuAl₂, and in an earlier test by 38 in VN."}, "notes": ["The spectrum is that of independent particles, without local fields or spin–orbit coupling. The free electrons' damping isn't calculated, but taken as 0.1 eV. The transitions between bands are smeared by 0.1 eV, and their lifetimes, which would smooth peaks and dips, are left out.", "A reflectance is a flat surface's at normal incidence, and the colour is that of its mirror reflection in daylight. They and ε are means over polarisations. The film is free-standing and has that mean ε, and the sunlight is AM1.5G. The sphere is far smaller than the wavelength, and a value for a range is a mean over photon energy. The dip is the lowest clear local minimum from 390 to 750 nm, and its place is only rough.", "r²SCAN+rVV10 misplaces the f levels of La, so the transitions from or to them are unreliable.", "The lowest plasmon is taken as the first energy at which ε₁ rises through zero with an ε₂ under 2, or under 5 if that zero is sharp. The strongest peak of energy loss can lie far higher. Over 8 eV ε₁ often grazes zero, so the plasmon can be many eV wide, and another zero could have counted. Its energy hasn't been tested against measurement."], "values": {"unscreened_plasma_energy_of_free_electrons_eV": 1.56, "least_unscreened_plasma_energy_over_polarisations_eV": 1.35, "polarisation_of_plasmon_and_onset": "in the direction in which the crystal conducts best", "lowest_plasmon_eV": 10.92, "interband_onset_eV": null, "reflectance_percent": {"450 nm": 32, "550 nm": 29, "633 nm": 32, "650 nm": 32}, "permittivity_at_633_nm": {"ε1": 5.5, "ε2": 7.9}, "dip_in_reflectance": {"wavelength_nm": 530, "reflectance_percent": 28}, "interband_ε2": {"0.5 eV": 24, "0.75 eV": 18, "1 eV": 12, "1.25 eV": 9.7, "1.5 eV": 8.9, "2 eV": 7.8, "3 eV": 7.2, "5 eV": 7.5}, "colour_CIELAB": {"L*": 61, "a*": 4, "b*": -2, "C*": 4}, "sunlight_absorbed_by_an_opaque_piece_percent": 65, "daylight_through_a_10_nm_film_percent": 50, "width_of_hyperbolic_range_eV": 0.0, "absorption_of_a_small_sphere_in_water_um2_per_um3": {"400 to 700 nm": 13, "700 to 1350 nm": 7.8}, "mean_interband_ε2_from_800_to_2500_nm": 14}, "structure": {"cell": {"a": 7.498, "b": 4.328, "c": 7.513, "beta": 109.38}, "sites": [["La", "2m", 0.248, 0, 0.7499], ["La", "2n", 0.2506, 0.5, 0.2495], ["Ge", "1a", 0, 0, 0], ["As", "1f", 0, 0.5, 0.5], ["As", "1g", 0.5, 0, 0.5], ["S", "1e", 0.5, 0.5, 0]], "relaxed_in": "r²SCAN+rVV10", "starting_structure": "a calculated one from the Alexandria database"}, "ground_state": {"method": "r²SCAN+rVV10", "program": "dft", "energy_above_hull_meV_per_atom": 20, "magnetic_order": "none"}, "notes_on_the_results": {"notes": ["The free electrons' plasma energy is 1.56 eV (1.7 along b, 1.6 at 29° from c and 1.4 at 49° from a). The plasmon is given for light polarised in the direction in which the crystal conducts best. That polarisation's ε₁ first rises through zero at 0.29 eV, but with an ε₂ of 29 that is too damped to count as a plasmon. The lowest zero that is sharp, or has little loss, is the plasmon at 10.92 eV.", "Up to 8 eV, the mean ε₂ of the transitions between bands has local peaks of 24 at 0.5 eV and 9.2 at 4.1 eV. For light polarised in the direction in which the crystal conducts best, the ε₂ of the transitions between bands is already over 1 at 0.3 eV, the lowest energy that is looked at, so no onset is given. A clear window, in which it stays under 1 just above the plasmon, is looked for only where the plasmon lies under 5 eV.", "The absorption of a small sphere of it in water has no strong, clear peak between 0.5 and 5 eV, but rises to 43 μm² per μm³ by 5 eV. The sphere's plasmon needs ε₁ near −3.5 and a small ε₂.", "From 5.90 eV to 6.39 eV, ε₁ is negative for one polarisation and positive for another. But to count as hyperbolic it has to be larger in size than ε₂ in both, and no such range is 0.05 eV wide. Within that stretch it comes nearest at 6.28 eV, where ε is −0.47 + 7.7i at 52° from c and 0.55 + 8.3i along b."]}, "run_times": {"this_property": ["r²SCAN+rVV10 single point with independent-particle optics (8 atoms, 250 k-points, 159 bands, k·p interpolation between the k-points): 41 s on 16 vCPUs (AMD EPYC)."]}}